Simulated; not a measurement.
{"formula": "Sc6GeTe3S2", "space_group": "C2/m", "property": "relaxed structure and formation energy", "method": {"name": "r²SCAN", "program": "dft", "known_error": "On compounds other than oxides and halides in our tests, it missed measured formation enthalpies by 0.06 eV per atom and volumes by 1.6% on average. Its competing phases and elements may have used any of our builds. Put on one zero, their energies agreed within 0.13 meV per atom in nine of ten, but about one magnetic run in fifty ended in another state."}, "notes": ["A learned potential took the relaxation's first steps, and DFT finished it. No distortion of lower symmetry was looked for, except any that an order of spins or orbitals brings, so the crystal may be unstable against one.", "The values with spin–orbit coupling rest on a further run, with no atom moved. All the others leave it out.", "The hull is built from a list of measured and predicted phases of these elements, in the same method. Most of those were relaxed by a learned potential and then loosely by DFT, which in a few left the potential's cell as it was.", "In our tests the cohesive energies of 22 transition metals missed by 0.4 eV per atom on average, and a compound carries its elements' errors in proportion.", "The states at the Fermi level are averaged over about 0.1 eV.", "A label such as Sc1 counts that element's sites, in the structure's order.", "The formation energy is relative to hcp Sc (ferromagnetic in r²SCAN, unlike the real metal; the moments lower that metal by about 40 meV per Sc atom), diamond Ge, trigonal Te and orthorhombic S₈.", "Our list of phases has no other structure of this formula, so none was compared."], "structure": {"cell": {"a": 6.785, "b": 11.737, "c": 7.001, "beta": 108.87}, "sites": [["Sc", "4i", 0.2663, 0, 0.7933], ["Sc", "8j", 0.2367, 0.1677, 0.2076], ["Ge", "2a", 0, 0, 0], ["Te", "2d", 0, 0.5, 0.5], ["Te", "4h", 0, 0.1659, 0.5], ["S", "4g", 0, 0.3334, 0]], "relaxed_in": "r²SCAN", "before_relaxation": {"source": "a calculated one from the Alexandria database", "space_group": "C2/m", "cell": {"a": 6.78, "b": 11.732, "c": 7.029, "beta": 108.72}, "sites": [["Sc", "4i", 0.2692, 0, 0.795], ["Sc", "8j", 0.2375, 0.1687, 0.2071], ["Ge", "2a", 0, 0, 0], ["Te", "2d", 0, 0.5, 0.5], ["Te", "4h", 0, 0.1648, 0.5], ["S", "4g", 0, 0.3331, 0]]}}, "values": {"formation_energy_eV_per_atom": -1.544, "energy_above_hull_meV_per_atom": 30, "cohesive_energy_eV_per_atom": 4.94, "band_gap_eV": 0.0, "states_at_fermi_level_per_eV_per_atom": 0.49, "unenhanced_sommerfeld_coefficient_mJ_per_K2_per_mol_of_atoms": 1.15, "density_g_per_cm3": 4.97, "volume_Å3_per_atom": 21.98, "magnetic_order": "none", "formation_energy_with_spin_orbit_eV_per_atom": -1.54, "band_gap_with_spin_orbit_eV": 0.0, "states_at_fermi_level_with_spin_orbit_per_eV_per_atom": 0.49, "dimensions_of_bonding": 3, "is_polar": false, "nearest_neighbours_Å": {"Sc–S": 2.64, "Sc–Ge": 2.66, "Sc–Te": 2.97}, "neighbours": {"Sc1": "2 S at 2.64 Å, 1 Ge at 2.66 Å, 3 Te (1 at 2.97 and 2 at 2.98 Å) and 3 Sc (1 at 3.53 and 2 at 3.56 Å)", "Sc2": "2 S at 2.64 Å, 1 Ge at 2.66 Å, 3 Te (1 at 2.97 and 2 at 2.98 Å) and 3 Sc (1 at 3.54, 1 at 3.56 and 1 at 3.57 Å)", "Ge": "6 Sc at 2.66 Å [octahedron, angles 84 to 96°]", "Te1": "6 Sc (2 at 2.97 and 4 at 2.98 Å)", "Te2": "6 Sc (2 at 2.97 and 4 at 2.98 Å)", "S": "6 Sc at 2.64 Å"}, "lowest_mixture_of_other_formulas": [{"formula": "Sc2TeS", "space_group": "P6_3/mmc", "share_of_atoms": 0.667, "formation_energy_eV_per_atom": -1.759, "structure_is_by_analogy": true}, {"formula": "Sc2GeTe", "space_group": "P6_3/mmc", "share_of_atoms": 0.333, "formation_energy_eV_per_atom": -1.204, "structure_is_by_analogy": true}], "energy_above_that_mixture_meV_per_atom": 30}, "notes_on_the_results": {"notes": ["Through its 3 Te and 2 S, each Sc shares edges with 8 Sc, and corners with 9 Sc (Sc–S/Te–Sc 83 to 180°). That count leaves out Ge.", "No lower state came from starting with parallel or opposed spins."]}, "run_times": {"relaxation_and_ground_state": ["The learned potential PET-MAD, first guess at the structure, which DFT may not use (12 atoms): 8 s on 4 vCPUs (AMD EPYC).", "r²SCAN single point, 3 runs (12 atoms): from 19 s (135 k-points, light settings) to 26 s (32 k-points, spin-polarised) on 4 vCPUs (AMD EPYC), summing to 65 s.", "r²SCAN single point, 9 runs: from 10 s (12 atoms, 135 k-points, spin-polarised, light settings) to 26 s (24 atoms, 80 k-points, spin-polarised, light settings) on 16 vCPUs (AMD EPYC), summing to 2.0 min.", "r²SCAN relaxation (12 atoms, 160 k-points, 4 steps): 11 s on 16 vCPUs (AMD EPYC).", "r²SCAN single point with band energies (12 atoms, 192 k-points, bands at 244 k-points): 28 s on 16 vCPUs (AMD EPYC).", "r²SCAN single point with density of states (12 atoms, 84 k-points, 672-point k-mesh for the density of states): 12 s on 16 vCPUs (AMD EPYC).", "r²SCAN+SOC single point with density of states (12 atoms, 84 k-points, 672-point k-mesh for the density of states): 54 s on 16 vCPUs (AMD EPYC).", "Together these used 65 vCPU-minutes."]}}